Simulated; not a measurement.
{"formula": "YCoGe", "space_group": "Pnma", "property": "Bader charges", "method": {"name": "r²SCAN, with Bader's analysis of the density", "program": "our DFT code", "known_error": "In our tests on over 100 crystals, our DFT code's and VASP's mean charges of an element differed by 0.01 e in the median, and by about 0.3 e at most, in perchlorates, where our DFT code's match a calculation with all the electrons."}, "notes": ["A Bader charge is not an oxidation state: in a salt it's usually smaller, and in an alloy it also counts how the atoms share the space.", "Our own script averages the atoms' charges, and gives any maximum of the density on a bond between two like atoms of a non-metal or metalloid to those atoms.", "Electrons between the atoms, as in an electride, count as an atom's unless the density has a maximum there.", "The remaining notes are on the crystal's structure and ground state.", "A real form can lie above another if it is made at high pressure or temperature. DFT can also misrank two forms, as r²SCAN puts rutile above anatase, and hcp Co above bcc.", "r²SCAN puts the magnetic metals Cr, Fe and Co too low in energy beside many of their compounds, so one that has been made can seem unstable, most of all where that element is among its competing phases.", "A non-collinear magnetic order, of which none was calculated, may be lower.", "r²SCAN can give a metal moments that are too large, or that the real one lacks, and can choose the wrong order."], "caution": "The crystal's structure or ground state is in some doubt; see the notes after the results.", "structure": {"cell": {"a": 6.978, "b": 4.244, "c": 7.235}, "sites": [["Y", "4c", 0.0136, 0.25, 0.2017], ["Co", "4c", 0.3448, 0.25, 0.9374], ["Ge", "4c", 0.2041, 0.25, 0.6003]], "relaxed_in": "r²SCAN", "starting_structure": "a calculated one from the Materials Project"}, "values": {"mean_charges_e": {"Y": 1.61, "Co": -0.51, "Ge": -1.1}, "mean_basin_volumes_Å3": {"Y": 15.2, "Co": 16.3, "Ge": 22.1}}, "ground_state": {"method": "r²SCAN", "program": "our DFT code", "energy_above_hull_meV_per_atom": 26, "magnetic_order": "antiferromagnetic"}, "notes_on_the_results": {"notes": ["The remaining notes are on the crystal's structure and ground state.", "Another structure of this formula, one built by analogy with a form of CeCoGe, in space group P4/nmm, lies 19 meV per atom below the crystal.", "In its magnetic order, a distortion strains the crystal by up to 0.4% and shifts atoms by up to 0.02 Å, which is averaged out in the structure that is given."]}, "run_times": {"this_property": ["Our DFT code, r²SCAN single point with Bader charges (24 atoms, 216 k-points, spin-polarised): 93 s on 16 vCPUs (AMD EPYC)."]}}